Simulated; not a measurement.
{"formula": "BaFeCr2O8", "space_group": "C2/m", "property": "dielectric response", "method": {"name": "r²SCAN+U (U = 2.5 eV on Fe and 1 eV on Cr) finite displacements for the vibrations and the Born charges, by forces and Berry phases, and HSE06 perturbation theory for the electronic permittivity, at 0 K, in its magnetic order", "program": "dft", "known_error": "In our tests of this method on magnetic insulators in which HSE06 gave a value, most of them with a U, the electronic permittivity was typically 5% from the measured one (12 crystals, whose mean errors reached 10%), and the static one typically 7% (15, many measured at room temperature, whose mean errors reached 21%)."}, "notes": ["Perturbation theory here doesn't take r²SCAN with spin, so the electronic permittivity is HSE06's, on the same structure.", "The indices and the reflectance, at normal incidence, hold well below the gap and above the vibrations, and the polarisability is by Clausius and Mossotti's relation. A single permittivity is a mean over directions, and the single index and the reflectance follow from the mean electronic permittivity. The principal indices are listed lowest first, and the birefringence is their spread.", "Tensors have x along a and y in the plane of a and b, and a Born tensor is that of the atom at its site's listed position, with a row for each direction of the field. An element's sites are numbered in the structure's order.", "The listed frequencies are harmonic, at Γ and transverse, with each degenerate set given once. Stability away from Γ wasn't calculated.", "The remaining notes are on the crystal's structure and ground state.", "In our tests on oxides, the gap in r²SCAN with a U missed measured ones by 0.5 eV on average, and was about as often too wide as too narrow.", "r²SCAN+U can choose the wrong magnetic order, or give one to a crystal that really has none."], "caution": "Some of these results are doubtful; see the notes after them.", "structure": {"cell": {"a": 8.575, "b": 5.506, "c": 7.751, "beta": 95.17}, "sites": [["Ba", "2a", 0, 0, 0], ["Fe", "2c", 0, 0, 0.5], ["Cr", "4i", 0.3758, 0, 0.7149], ["O", "4i", 0.2342, 0, 0.5627], ["O", "4i", 0.3127, 0, 0.9083], ["O", "8j", 0.0163, 0.2515, 0.3033]], "relaxed_in": "r²SCAN+U (U = 2.5 eV on Fe and 1 eV on Cr)", "starting_structure": "a calculated one, made by putting other elements into a structure from the Materials Project or the Crystallography Open Database and relaxing it with the learned potential PET-OMat"}, "values": {"static_permittivity": 11.8, "electronic_permittivity": 5.09, "ionic_permittivity": 6.73, "refractive_index": 2.26, "principal_refractive_indices": [1.865, 2.081, 2.733], "birefringence": 0.868, "reflectance_below_the_gap": 0.149, "electronic_polarisability_Å3_per_formula_unit": 25.1, "static_permittivity_tensor": [[11.9, 0, 1.24], [0, 15.8, 0], [1.24, 0, 7.74]], "electronic_permittivity_tensor": [[6.8, 0, 1.49], [0, 4.33, 0], [1.49, 0, 4.15]], "born_charges_e": [{"site": "Ba", "mean": 3.0, "tensor": [[2.23, 0, 1.32], [0, 2.99, 0], [-0.43, 0, 3.76]]}, {"site": "Fe", "mean": 1.9, "tensor": [[0.75, 0, -2.18], [0, 3.35, 0], [-0.42, 0, 1.6]]}, {"site": "Cr", "mean": 3.37, "tensor": [[3.24, 0, 0.05], [0, 3.92, 0], [0.03, 0, 2.95]]}, {"site": "O1", "mean": -0.62, "tensor": [[-0.57, 0, -0.3], [0, -0.41, 0], [-0.4, 0, -0.87]]}, {"site": "O2", "mean": -1.46, "tensor": [[-0.75, 0, -0.06], [0, -0.7, 0], [1.19, 0, -2.94]]}, {"site": "O3", "mean": -1.87, "tensor": [[-1.71, -1.88, 0.37], [-1.28, -2.99, 0.08], [-0.19, -0.3, -0.91]]}], "infrared_active_frequencies_cm-1": [34, 61, 119, 127, 169, 192, 221, 224, 282, 361, 381, 392, 417, 438, 847, 850, 895, 953], "permittivity_that_each_adds": [2.1, 1.12, 0.64, 0.15, 0.25, 0.57, 0.64, 0.26, 0.13, 0.01, 0.0, 0.02, 0.0, 0.04, 0.37, 0.2, 0.18, 0.06], "other_optical_frequencies_cm-1": [98, 114, 120, 137, 195, 254, 361, 366, 393, 394, 434, 785, 854, 926, 965], "highest_polar_longitudinal_frequency_cm-1": 978}, "ground_state": {"method": "r²SCAN+U", "program": "dft", "energy_above_hull_meV_per_atom": 56, "magnetic_order": "ferromagnetic", "kind_of_order_is_decided_in_this_method": false}, "notes_on_the_results": {"notes": ["Of the 6.73 that the ions add to the mean permittivity, 2.10 comes from the vibration at 34 cm⁻¹ (kinetic energy 48% Ba and 40% O), 1.12 from that at 61 cm⁻¹ (64% Ba, 15% O and 11% Fe) and 0.64 from that at 221 cm⁻¹ (49% O and 48% Fe). The polar vibrations' mean frequency, weighted by what each adds and taken over inverse squares, is 55 cm⁻¹.", "The lowest optical vibration's kinetic energy is 48% Ba and 40% O, and the highest one's 67% O and 33% Cr.", "Where the gap without exact exchange is narrow or closed, as it is here, HSE06's electronic permittivity can be far off.", "The structure's symmetry forbids piezoelectricity.", "For comparison, the crystal was relaxed again and calculated wholly in PBEsol, with a U of 2.8 eV on Cr and 3.5 eV on Fe. Its volume there is 0.8% smaller. Its gap on the k-mesh is then 0.76 eV. That gives a mean electronic permittivity of 4.91 and no firm static one, with the lowest vibration at 20i cm⁻¹. That relaxation, and any run in PBEsol with phonons or Berry phases, count in this record's times, but not in its values.", "The remaining notes are on the crystal's structure and ground state.", "The magnetic order is undecided, since the lowest states are too close to rank with confidence.", "The gap depends on the order: in r²SCAN+U and on the same k-points, another state, with opposed spins and no net moment, has a gap that is 0.05 eV wider."]}, "run_times": {"this_property": ["r²SCAN+U finite-difference Γ-point phonons with their ground state, 2 runs (12 atoms, spin-polarised): 10 min (240 k-points) and 41 min (864 k-points) on 16 vCPUs (Intel Xeon).", "r²SCAN+U single point with Berry-phase polarisation, 23 runs (12 atoms, 320 k-points, spin-polarised): 14 to 98 s each on 16 vCPUs, summing to 21 min.", "HSE06 single point (12 atoms, 48 k-points, spin-polarised): 2.5 min on 16 vCPUs (Intel Xeon).", "HSE06 DFPT permittivity and Born charges with their ground state (12 atoms, 48 k-points, further k-points of its own for the field's response, spin-polarised): 6.7 min on 32 vCPUs (Intel Xeon).", "PBEsol+U single point, 4 runs (12 atoms, spin-polarised): from 9 s (30 k-points, light settings) to 17 s (48 k-points) on 4 vCPUs (Intel Xeon), summing to 51 s.", "PBEsol+U single point, 2 runs (12 atoms, 240 k-points, spin-polarised): 5 to 7 s each on 16 vCPUs (AMD EPYC).", "PBEsol+U search for the lowest filling of the orbitals, 2 runs (12 atoms, 18 k-points, spin-polarised, light settings): 12 s to 5.6 min each on 4 vCPUs (Intel Xeon).", "PBEsol+U relaxation (12 atoms, 108 k-points, spin-polarised, 6 steps): 8 s on 16 vCPUs (AMD EPYC).", "PBEsol+U single point with band energies, 2 runs (12 atoms, 240 k-points, spin-polarised): 6 s (bands at 20 k-points) and 15 s (bands at 218 k-points) on 16 vCPUs (AMD EPYC).", "PBEsol+U DFPT Γ-point phonons, permittivity and Born charges with their ground state (12 atoms, 128 k-points, 256-point k-mesh for the field's response in a reduced basis, 512-point k-mesh for the sum of the electric susceptibility, spin-polarised): 7.1 min on 16 vCPUs (AMD EPYC).", "Together these used 26 vCPU-hours."]}}